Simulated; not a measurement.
{"formula": "Y4SnBiSe2", "space_group": "P2/m", "property": "relaxed structure and formation energy", "method": {"name": "r²SCAN+rVV10", "program": "dft"}, "notes": ["A learned potential took the relaxation's first steps, and DFT finished it. No distortion of lower symmetry was looked for, except any that an order of spins or orbitals brings, so the crystal may be unstable against one.", "The values with spin–orbit coupling rest on a further run, with no atom moved. All the others leave it out.", "The hull is built from a list of measured and predicted phases of these elements, in the same method. Most of those were relaxed by a learned potential and then loosely by DFT, which in a few left the potential's cell as it was.", "In our tests the cohesive energies of 22 transition metals missed by 0.4 eV per atom on average, and a compound carries its elements' errors in proportion.", "Without spin–orbit coupling, which lowers free atoms of Tl, Pb, Bi and Po, the cohesive energy is too high.", "The states at the Fermi level are averaged over about 0.1 eV.", "A label such as Y1 counts that element's sites, in the structure's order.", "Our list of phases has no other structure of this formula, so none was compared."], "structure": {"cell": {"a": 7.339, "b": 4.253, "c": 7.4, "beta": 109.61}, "sites": [["Y", "2m", 0.2591, 0, 0.7598], ["Y", "2n", 0.2566, 0.5, 0.2469], ["Sn", "1a", 0, 0, 0], ["Bi", "1f", 0, 0.5, 0.5], ["Se", "1e", 0.5, 0.5, 0], ["Se", "1g", 0.5, 0, 0.5]], "relaxed_in": "r²SCAN+rVV10", "before_relaxation": {"source": "a calculated one from the Alexandria database", "space_group": "P2/m", "cell": {"a": 7.393, "b": 4.28, "c": 7.423, "beta": 109.46}, "sites": [["Y", "2m", 0.2614, 0, 0.7604], ["Y", "2n", 0.2583, 0.5, 0.2473], ["Sn", "1a", 0, 0, 0], ["Bi", "1f", 0, 0.5, 0.5], ["Se", "1e", 0.5, 0.5, 0], ["Se", "1g", 0.5, 0, 0.5]]}}, "values": {"formation_energy_eV_per_atom": -1.532, "energy_above_hull_meV_per_atom": 36, "cohesive_energy_eV_per_atom": 5.13, "band_gap_eV": 0.0, "states_at_fermi_level_per_eV_per_atom": 0.26, "unenhanced_sommerfeld_coefficient_mJ_per_K2_per_mol_of_atoms": 0.61, "density_g_per_cm3": 6.42, "volume_Å3_per_atom": 27.2, "magnetic_order": "none", "formation_energy_with_spin_orbit_eV_per_atom": -1.527, "band_gap_with_spin_orbit_eV": 0.0, "states_at_fermi_level_with_spin_orbit_per_eV_per_atom": 0.27, "dimensions_of_bonding": 3, "is_polar": false, "nearest_neighbours_Å": {"Y–Se": 2.95, "Y–Sn": 3.01, "Y–Bi": 3.06}, "neighbours": {"Y1": "3 Se (2 at 2.95 and 1 at 3.02 Å), 1 Sn at 3.01 Å and 2 Bi at 3.06 Å", "Y2": "3 Se (1 at 2.95 and 2 at 3.00 Å), 2 Sn at 3.02 Å and 1 Bi at 3.07 Å", "Sn": "6 Y (2 at 3.01 and 4 at 3.02 Å) [octahedron]", "Bi": "6 Y (4 at 3.06 and 2 at 3.07 Å) [octahedron]", "Se1": "6 Y at 2.95 Å [SeY₆ octahedron]", "Se2": "6 Y (4 at 3.00 and 2 at 3.02 Å) [SeY₆ octahedron]"}, "lowest_mixture_of_other_formulas": [{"formula": "Y3SnSe2", "space_group": "C2/c", "share_of_atoms": 0.75, "formation_energy_eV_per_atom": -1.709, "structure_is_from": "Alexandria"}, {"formula": "YBi", "space_group": "Fm-3m", "share_of_atoms": 0.25, "formation_energy_eV_per_atom": -1.141, "structure_is_from": "the Materials Project"}], "energy_above_that_mixture_meV_per_atom": 36}, "notes_on_the_results": {"notes": ["Through its 3 Se, each Y shares edges with 3 Y, and corners with 9 Y (Y–Se–Y 90 to 180°). That count leaves out Sn and Bi.", "The formation energy is relative to hcp Y (ferromagnetic in r²SCAN+rVV10, unlike the real metal; the moments lower that metal by about 40 meV per Y atom), grey Sn, rhombohedral Bi and trigonal Se.", "No lower state came from starting with parallel spins."], "on_the_method": {"known_error": "On compounds with a large volume per atom in our tests, it missed measured formation enthalpies by 0.06 eV per atom and volumes by 1.7% on average. Its competing phases and elements may have used any of our builds. Put on one zero, their energies agreed within 0.13 meV per atom in nine of ten, but about one magnetic run in fifty ended in another state."}}, "run_times": {"relaxation_and_ground_state": ["The learned potential PET-MAD, first guess at the structure, which DFT may not use (8 atoms): 12 s on 4 vCPUs (AMD EPYC).", "r²SCAN+rVV10 single point, 2 runs (8 atoms): 13 s (144 k-points, light settings) and 16 s (48 k-points, spin-polarised) on 4 vCPUs (Intel Xeon).", "r²SCAN+rVV10 single point, 3 runs (8 atoms): from 6 s (144 k-points, spin-polarised, light settings) to 10 s (384 k-points) on 16 vCPUs (AMD EPYC), summing to 22 s.", "r²SCAN+rVV10 relaxation (8 atoms, 168 k-points, 4 steps): 7 s on 16 vCPUs (Intel Xeon).", "r²SCAN+rVV10 single point with band energies (8 atoms, 224 k-points, bands at 299 k-points): 10 s on 16 vCPUs (AMD EPYC).", "r²SCAN+rVV10 single point with density of states (8 atoms, 96 k-points, 768-point k-mesh for the density of states): 7 s on 16 vCPUs (AMD EPYC).", "r²SCAN+rVV10+SOC single point with density of states (8 atoms, 96 k-points, 768-point k-mesh for the density of states): 28 s on 16 vCPUs (AMD EPYC).", "Together these used 22 vCPU-minutes."]}}